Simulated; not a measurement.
{"formula": "NaAgRhF6", "space_group": "P4_2nm", "property": "band gap", "method": {"name": "HSE06, without phonons or spin–orbit coupling", "program": "dft", "known_error": "In our one test on a magnet of a 4d or 5d metal HSE06's gap was about 2 eV wider than the measured one, and in 44 magnetic insulators of 3d metals it missed by 0.7 eV on average."}, "notes": ["The least direct gap is taken within one spin.", "HSE06's band edges were sought on its k-mesh, at points where the ground state's bands lie at or near their edges, and where its own levels pointed to a narrower gap. So a place that symmetry doesn't fix is usually taken from those bands, and is only rough.", "An atomic sphere holds only a third to three quarters of a 4d or 5d ion's spin.", "Coordinates of k are in the reciprocal axes of the conventional cell.", "The remaining notes are on the crystal's structure and ground state.", "Without a U, r²SCAN can turn an insulating oxide or halide with moments into a metal.", "r²SCAN can give a metal moments that are too large, or that the real one lacks, and can choose the wrong order."], "caution": "The crystal's structure or ground state is in some doubt; see the notes after the results.", "values": {"band_gap_eV": 0.8, "gap_type": "indirect", "valence_top_at": "A", "conduction_bottom_at": "near k = (0.38, 0.38, 0.25)", "least_direct_gap_eV": 0.84, "least_direct_gap_at": "A", "sizes_of_the_largest_moments_within_atomic_spheres_μB": {"Rh": 0.56}}, "structure": {"cell": {"a": 4.986, "c": 10.178}, "sites": [["Na", "2a", 0, 0, 0], ["Ag", "2a", 0, 0, 0.3268], ["Rh", "2a", 0, 0, 0.6664], ["F", "4c", 0.1819, 0.1819, 0.8114], ["F", "4c", 0.184, 0.184, 0.5248], ["F", "4c", 0.2261, 0.2261, 0.1607]], "relaxed_in": "r²SCAN", "starting_structure": "a calculated one from the Alexandria database"}, "ground_state": {"method": "r²SCAN", "program": "dft", "energy_above_hull_meV_per_atom": 0, "band_gap_eV": 0.0, "magnetic_order": "ferromagnetic"}, "notes_on_the_results": {"notes": ["At their nearest, the two edges' k-points lie 0.27 Å⁻¹ apart.", "Both edges belong to the minority spin.", "The structure was relaxed as a metal's, since r²SCAN leaves it no gap.", "The remaining notes are on the crystal's structure and ground state.", "The ground state leaves out spin–orbit coupling, which is strong on Rh, and can change or remove the moments, and with them the order and any gap."]}, "run_times": {"this_property": ["HSE06 single point, 2 runs (18 atoms, 64 k-points, spin-polarised): 37 s to 1.7 min each on 16 vCPUs.", "PBEsol+U single point, 2 runs (18 atoms, 8 k-points, spin-polarised): 8 to 10 s each on 4 vCPUs (Intel Xeon).", "PBEsol+U search for the lowest filling of the orbitals (18 atoms, 8 k-points, spin-polarised, light settings): 1.7 min on 4 vCPUs (Intel Xeon).", "HSE06 single point with band energies (18 atoms, 64 k-points, bands at 3 k-points, spin-polarised): 2.0 min on 16 vCPUs (Intel Xeon).", "Together these used 77 vCPU-minutes."]}}